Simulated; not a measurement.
{"formula": "TaNbW", "space_group": "C2/m", "property": "electric field gradients and quadrupole couplings", "method": {"name": "r²SCAN", "program": "dft", "known_error": "In our tests on 74 crystals, 83 quadrupole couplings of various elements lay typically 10% from the measured ones, and within 25% four times in five, though small ones can be far off."}, "notes": ["The gradients are for atoms at rest. Vzz is the tensor's principal value of largest size. A coupling is the size of eQVzz/h, for the isotope's tabulated quadrupole moment Q (Stone, IAEA, INDC(NDS)-0833, 2021).", "Spin–orbit coupling is left out, which can move the gradients at and beside Ta and W. In our tests it moved some heavy elements' by next to nothing, and Bi's in Bi₂Se₃ by over half.", "We haven't compared a gradient at W with measurement, so the known error doesn't cover it."], "caution": "Some of these results are doubtful; see the notes after them.", "structure": {"cell": {"a": 10.329, "b": 3.242, "c": 6.487, "beta": 108.03}, "sites": [["Ta", "4i", 0.1599, 0, 0.0805], ["Nb", "4i", 0.1623, 0, 0.5807], ["W", "4i", 0.4979, 0, 0.2502]], "relaxed_in": "r²SCAN", "starting_structure": "a calculated one from the Alexandria database"}, "values": {"sites": {"Ta": {"Vzz_1e21_V_per_m2": 2.66, "asymmetry": 0.16, "isotope": "181Ta", "quadrupole_coupling_size_MHz": 204, "highest_NQR_line_MHz": 43.5}, "Nb": {"Vzz_1e21_V_per_m2": -1.38, "asymmetry": 0.21, "Vzz_axis": "at 88° to its shortest bond (to W)", "isotope": "93Nb", "quadrupole_coupling_size_MHz": 10.7, "highest_NQR_line_MHz": 1.77}, "W": {"Vzz_1e21_V_per_m2": 0.99, "asymmetry": 0.34}}}, "ground_state": {"method": "r²SCAN", "program": "dft", "energy_above_hull_meV_per_atom": 19, "magnetic_order": "none"}, "notes_on_the_results": {"notes": ["At Nb, a coarser mesh of k-points changes the gradient by 12%.", "By Löwdin's projections, Nb's d orbitals hold 4.38 electrons, and dxy + dx²−y² − (dxz + dyz)/2 − dz² is +0.01, with z along the axis of Vzz. These counts move charge from anions to cations, so they compare only between sites with like neighbours, and to about 0.03 electron. A positive imbalance makes Vzz more positive, but uneven p orbitals, which aren't counted, often outweigh it.", "At Ta and W, a coarser mesh of k-points may change the gradient by up to a quarter, or by 0.04 × 10²¹ V/m² where it is small.", "The remaining notes are on the crystal's structure and ground state.", "Learned potentials relaxed some other structures of this formula and put them higher, and DFT didn't calculate them, so one may still be lower."]}, "run_times": {"this_property": ["r²SCAN single point with electric field gradients, 2 runs (6 atoms): 16 s (1,920 k-points) and 35 s (3,888 k-points) on 16 vCPUs (Intel Xeon).", "r²SCAN single point (6 atoms, 972 k-points): 45 s on 4 vCPUs (Intel Xeon).", "Together these used 17 vCPU-minutes."]}}